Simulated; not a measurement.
{"formula": "CaIr6Ge3Si", "space_group": "P-6m2", "property": "Mössbauer parameters", "of": {"nucleus": "193Ir"}, "method": {"name": "r²SCAN", "program": "dft", "known_error": "These runs use's own PAW data, which differ from the ground state's."}, "notes": ["Spin–orbit coupling is left out, which can move the gradients at and beside Ir. In our tests it moved some heavy elements' by next to nothing, and Bi's in Bi₂Se₃ by over half."], "caution": "Some of these results are doubtful; see the notes after them.", "structure": {"cell": {"a": 7.134, "c": 3.839}, "sites": [["Ca", "1a", 0, 0, 0], ["Ir", "3j", 0.5308, 0.4692, 0], ["Ir", "3k", 0.2032, 0.7968, 0.5], ["Ge", "3k", 0.8069, 0.1931, 0.5], ["Si", "1c", "1/3", "2/3", 0]], "relaxed_in": "r²SCAN", "starting_structure": "a guess, made by putting other elements into another crystal's structure, and relaxing or resizing it with learned potentials"}, "values": {"sites": {"Ir1": {"isomer_shift_mm_per_s": -0.98, "quadrupole_splitting_mm_per_s": 2.25, "Vzz_1e21_V_per_m2": 14.2, "asymmetry": 0.43, "Vzz_axis": "at right angles to c"}, "Ir2": {"isomer_shift_mm_per_s": -0.77, "quadrupole_splitting_mm_per_s": 1.2, "Vzz_1e21_V_per_m2": 7.05, "asymmetry": 0.79, "Vzz_axis": "along c"}}, "mean_isomer_shift_mm_per_s": -0.87}, "ground_state": {"method": "r²SCAN", "program": "dft", "energy_above_hull_meV_per_atom": 0, "magnetic_order": "none"}, "notes_on_the_results": {"notes": ["The parameters are for atoms at rest. Velocities are for the γ ray of 73 keV. The splitting has the sign of eQVzz, for the ground level's tabulated quadrupole moment Q of +751 mb (Stone, IAEA, INDC(NDS)-0833, 2021). A site's number counts its element's sites in the structure's order.", "At Ir2, a coarser mesh of k-points changes the quadrupole splitting by 0.06 mm/s.", "By Löwdin's projections in the DFT code, Ir1's d orbitals hold 8.06 electrons, and dxy + dx²−y² − (dxz + dyz)/2 − dz² is +0.04, with z along the axis of Vzz; Ir2's d orbitals hold 8.12 electrons, and dxy + dx²−y² − (dxz + dyz)/2 − dz² is −0.06, with z along the axis of Vzz. These counts move charge from anions to cations, so they compare only between sites with like neighbours, and to about 0.03 electron. A positive imbalance makes Vzz more positive, but uneven p orbitals, which aren't counted, often outweigh it.", "The isomer shift is against Ir metal, from the density at the nucleus by a straight line that is fitted to the measured shifts of 7 sites. So few sites make the known error itself unsure, and five of them are complex ions, which we calculated in salts of our own choice."]}, "run_times": {"this_property": ["r²SCAN single point with electric field gradients (11 atoms, 1,377 k-points): 50 s on 4 vCPUs (Intel Xeon).", "r²SCAN single point with electric field gradients on a coarser k-mesh as a check (11 atoms, 637 k-points): 26 s on 4 vCPUs (Intel Xeon).", "r²SCAN single point (11 atoms, 637 k-points): 37 s on 4 vCPUs (AMD EPYC).", "Together these used 7.5 vCPU-minutes."]}}